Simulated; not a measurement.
{"formula": "SrRh2GaGe", "space_group": "P4/nmm", "property": "relaxed structure and formation energy", "method": {"name": "r²SCAN", "program": "dft", "known_error": "On alloys and other crystals with few anions or none in our tests, it missed measured formation enthalpies by 0.05 eV per atom and volumes by 1.5% on average. Its competing phases and elements may have used any of our builds. Put on one zero, their energies agreed within 0.13 meV per atom in nine of ten, but about one magnetic run in fifty ended in another state."}, "notes": ["A learned potential took the relaxation's first steps, and DFT finished it. No distortion of lower symmetry was looked for, except any that an order of spins or orbitals brings, so the crystal may be unstable against one.", "The hull is built from a list of measured and predicted phases of these elements, in the same method. Most of those were relaxed by a learned potential and then loosely by DFT, which in a few left the potential's cell as it was.", "In our tests the cohesive energies of 22 transition metals missed by 0.4 eV per atom on average, and a compound carries its elements' errors in proportion.", "The states at the Fermi level are averaged over about 0.1 eV.", "A label such as Rh1 counts that element's sites, in the structure's order.", "The formation energy is relative to fcc Sr (ferromagnetic in r²SCAN, unlike the real metal; the moments lower that metal by about 8 meV per Sr atom), fcc Rh, α-Ga and diamond Ge.", "Our list of phases has no other structure of this formula, so none was compared."], "values": {"formation_energy_eV_per_atom": -0.785, "energy_above_hull_meV_per_atom": 24, "cohesive_energy_eV_per_atom": 4.66, "band_gap_eV": 0.0, "states_at_fermi_level_per_eV_per_atom": 0.4, "unenhanced_sommerfeld_coefficient_mJ_per_K2_per_mol_of_atoms": 0.93, "density_g_per_cm3": 7.74, "volume_Å3_per_atom": 18.7, "magnetic_order": "none", "dimensions_of_bonding": 3, "is_polar": false, "nearest_neighbours_Å": {"Rh–Ge": 2.48, "Rh–Ga": 2.52, "Sr–Rh": 3.25}, "neighbours": {"Sr": "8 Rh (4 at 3.25 and 4 at 3.34 Å), 4 Ge at 3.27 Å and 4 Ga at 3.36 Å [1 more Ge at 3.85 Å]", "Rh1": "4 Ge at 2.48 Å, 4 Rh at 3.01 Å and 4 Sr at 3.34 Å", "Rh2": "4 Ga at 2.52 Å, 1 Ge at 2.53 Å and 4 Sr at 3.25 Å", "Ga": "4 Rh at 2.52 Å, 4 Ga at 3.01 Å and 4 Sr at 3.36 Å [distorted cuboctahedron]", "Ge": "5 Rh (4 at 2.48 and 1 at 2.53 Å) and 4 Sr at 3.27 Å [1 more Sr at 3.85 Å]"}, "shortest_distances_of_other_pairs_Å": {"Ge–Ge": 3.94}, "lowest_mixture_of_other_formulas": [{"formula": "SrRh2Ga2", "space_group": "Fddd", "share_of_atoms": 0.5, "formation_energy_eV_per_atom": -0.768, "structure_is_from": "the Materials Project"}, {"formula": "SrRh2Ge2", "space_group": "I4/mmm", "share_of_atoms": 0.5, "formation_energy_eV_per_atom": -0.85, "structure_is_from": "the Materials Project"}], "energy_above_that_mixture_meV_per_atom": 24}, "structure": {"origin_choice": 2, "cell": {"a": 4.254, "c": 10.336}, "sites": [["Sr", "2c", 0.25, 0.25, 0.2487], ["Rh", "2a", 0.75, 0.25, 0], ["Rh", "2c", 0.25, 0.25, 0.6316], ["Ga", "2b", 0.75, 0.25, 0.5], ["Ge", "2c", 0.25, 0.25, 0.8766]], "relaxed_in": "r²SCAN", "before_relaxation": {"source": "a calculated one from the Open Quantum Materials Database", "space_group": "P4/nmm", "origin_choice": 2, "cell": {"a": 4.286, "c": 10.443}, "sites": [["Sr", "2c", 0.25, 0.25, 0.2484], ["Rh", "2a", 0.75, 0.25, 0], ["Rh", "2c", 0.25, 0.25, 0.6327], ["Ga", "2b", 0.75, 0.25, 0.5], ["Ge", "2c", 0.25, 0.25, 0.8758]]}}, "notes_on_the_results": {"notes": ["No lower state came from starting with parallel or opposed spins."]}, "run_times": {"relaxation_and_ground_state": ["The learned potential PET-MAD, first guess at the structure, which DFT may not use (10 atoms): 11 s on 4 vCPUs (AMD EPYC).", "r²SCAN single point, 8 runs (10 atoms): from 9 s (192 k-points, light settings) to 24 s (192 k-points, spin-polarised, light settings) on 4 vCPUs (AMD EPYC), summing to 2.0 min.", "r²SCAN single point, 4 runs (20 atoms, spin-polarised, light settings): from 12 s (98 k-points) to 24 s (96 k-points) on 16 vCPUs (AMD EPYC), summing to 65 s.", "r²SCAN relaxation (10 atoms, 196 k-points, 6 steps): 20 s on 4 vCPUs (AMD EPYC).", "r²SCAN single point with band energies (10 atoms, 256 k-points, bands at 126 k-points): 9 s on 16 vCPUs (AMD EPYC).", "Together these used 30 vCPU-minutes."]}}